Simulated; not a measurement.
{"formula": "InSb", "space_group": "P6_3mc", "property": "orbital make-up of the electronic states", "method": {"name": "r²SCAN+rVV10, with Löwdin's projections of the states", "program": "our DFT code", "known_error": "In our tests on 61 crystals, our DFT code and VASP agreed within 0.05 eV on a centre and 1 point on a share nine times in ten, but another choice of orbitals often changes a share by 10 to 60% of itself, and typically moves a centre by 0.1 eV, or by 0.3 for an early metal's d and 0.7 for a metal's p."}, "notes": ["Our DFT code projects the states on free atoms' orbitals, made orthogonal by Löwdin's method, and our own script averages over energy, so counts and shares are approximate.", "A shell's centre is the mean energy of the middle 80% of its filled states, over all its element's atoms, and its marks are the means around their 10% and 90% points. Its count includes its share of the bonds, so a formally empty shell has one too.", "Energies are from the valence-band top, and states are counted down to −17 eV. A shell may have gaps between its marks, so its centre is a mean and needn't be a level. Weight in a distant band can pull a mark far out, and the centre too.", "The shares of the highest filled and the lowest empty state are means over any states that are degenerate with them. Those within 0.3 eV can differ, since a flatter band nearby can outweigh that state.", "The rest of the states lies in shells that aren't named, such as most elements' outer s, or in no orbital, as between the atoms.", "These states are calculated without spin–orbit coupling, which would split In 5p and Sb 5p, and could mix or swap the make-up of the band edges.", "The remaining notes are on the crystal's structure and ground state.", "A real form can lie above another if it is made at high pressure or temperature. DFT can also misrank two forms, as r²SCAN puts rutile above anatase, and hcp Co above bcc.", "With spin–orbit coupling a gap in r²SCAN+rVV10 is usually too narrow, so it needn't be nearer the real one than the gap without."], "caution": "Some of these results are doubtful; see the notes after them.", "values": {"filled_shells": {"In 5s": {"electrons_per_atom": 1.1, "centre_eV": -6.02, "lower_mark_eV": -10.1, "upper_mark_eV": -3.5}, "In 5p": {"electrons_per_atom": 1.8, "centre_eV": null, "lower_mark_eV": null, "upper_mark_eV": -1.2}, "Sb 5s": {"electrons_per_atom": 1.5, "centre_eV": -9.43, "lower_mark_eV": -10.5, "upper_mark_eV": -6.1}, "Sb 5p": {"electrons_per_atom": 3.5, "centre_eV": -2.59, "lower_mark_eV": -5.6, "upper_mark_eV": -1.0}}, "shares_within_0.3_eV_of_the_valence_band_top_percent": {"Sb 5p": 83, "In 5p": 15, "the rest": 2}, "shares_within_0.3_eV_of_the_conduction_band_bottom_percent": {"In 5s": 51, "Sb 5s": 30, "Sb 5p": 11, "In 5p": 7, "the rest": 1}, "shares_of_the_highest_filled_state_percent": {"Sb 5p": 88, "In 5p": 10, "the rest": 2}, "shares_of_the_lowest_empty_state_percent": {"In 5s": 59, "Sb 5s": 36, "Sb 5p": 3, "In 5p": 2}}, "structure": {"cell": {"a": 4.598, "c": 7.575}, "sites": [["In", "2b", "1/3", "2/3", 0], ["Sb", "2b", "1/3", "2/3", 0.3738]], "relaxed_in": "r²SCAN+rVV10", "starting_structure": "a calculated one from the Materials Project"}, "ground_state": {"method": "r²SCAN+rVV10", "program": "our DFT code", "energy_above_hull_meV_per_atom": 9, "magnetic_order": "none"}, "notes_on_the_results": {"notes": ["Part of In 5p lies far down, among the s bands, which pull its lower mark down to −9.6 eV, and can pull its centre too, which comes out at −3.61 eV, so neither is given as a value.", "At the conduction-band bottom the band is so light that few k-points lie near it, so the shares within 0.3 eV of it may be off by 10 points.", "The remaining notes are on the crystal's structure and ground state.", "The crystal lies 9 meV per atom above another structure of this formula, a measured one (COD 1538815) in space group F-43m.", "In r²SCAN+rVV10, a gap as narrow as this crystal's is often half the real one, or less."]}, "run_times": {"this_property": ["Our DFT code, r²SCAN+rVV10 single point with density of states (4 atoms, 256 k-points, 1,568-point k-mesh for the density of states): 28 s on 4 vCPUs (AMD EPYC)."]}}